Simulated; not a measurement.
{"formula": "ZnInPS", "space_group": "R3m", "property": "relaxed structure and formation energy", "method": {"name": "r²SCAN", "program": "dft", "known_error": "On compounds other than oxides and halides in our tests, it missed measured formation enthalpies by 0.06 eV per atom and volumes by 1.6% on average. Its competing phases and elements may have used any of our builds. Put on one zero, their energies agreed within 0.13 meV per atom in nine of ten, but about one magnetic run in fifty ended in another state."}, "notes": ["A learned potential took the relaxation's first steps, and DFT finished it. No distortion of lower symmetry was looked for, except any that an order of spins or orbitals brings, so the crystal may be unstable against one.", "The hull is built from a list of measured and predicted phases of these elements, in the same method. Most of those were relaxed by a learned potential and then loosely by DFT, which in a few left the potential's cell as it was.", "Our list of phases has no other structure of this formula, so none was compared.", "The gap in r²SCAN is typically 20 to 30% too narrow, by our tests."], "structure": {"cell": {"a": 4.033, "c": 19.538}, "sites": [["Zn", "3a", 0, 0, 0], ["In", "3a", 0, 0, 0.4977], ["P", "3a", 0, 0, 0.1196], ["S", "3a", 0, 0, 0.6279]], "relaxed_in": "r²SCAN", "before_relaxation": {"source": "a calculated one from the Alexandria database", "space_group": "R3m", "cell": {"a": 4.069, "c": 19.71}, "sites": [["Zn", "3a", 0, 0, 0], ["In", "3a", 0, 0, 0.4976], ["P", "3a", 0, 0, 0.1197], ["S", "3a", 0, 0, 0.6278]]}}, "values": {"formation_energy_eV_per_atom": -0.613, "energy_above_hull_meV_per_atom": 67, "cohesive_energy_eV_per_atom": 3.17, "band_gap_eV": 1.24, "gap_is_direct": true, "least_direct_gap_eV": 1.24, "density_g_per_cm3": 4.4, "volume_Å3_per_atom": 22.94, "magnetic_order": "none", "dimensions_of_bonding": 3, "is_polar": true, "nearest_neighbours_Å": {"Zn–P": 2.34, "Zn–S": 2.45, "In–P": 2.49}, "neighbours": {"Zn": "1 P at 2.34 Å and 3 S at 2.45 Å [ZnPS₃ tetrahedron]", "In": "3 P at 2.49 Å and 1 S at 2.54 Å [InP₃S tetrahedron]", "P": "1 Zn at 2.34 Å and 3 In at 2.49 Å", "S": "3 Zn at 2.45 Å and 1 In at 2.54 Å"}, "shortest_distances_of_other_pairs_Å": {"Zn–In": 3.97}, "lowest_mixture_of_other_formulas": [{"formula": "InP", "space_group": "F-43m", "share_of_atoms": 0.5, "formation_energy_eV_per_atom": -0.378, "structure_is_from": "the Materials Project"}, {"formula": "ZnS", "space_group": "F-43m", "share_of_atoms": 0.5, "formation_energy_eV_per_atom": -0.982, "structure_is_from": "the Materials Project"}], "energy_above_that_mixture_meV_per_atom": 67}, "notes_on_the_results": {"notes": ["Through its 1 P and 3 S, Zn shares corners with 6 Zn (Zn–S–Zn 111°) and 6 In. Through its 3 P and 1 S, In shares corners with 6 Zn and 6 In (In–P–In 108°).", "The formation energy is relative to hcp Zn, tetragonal In, black P (measured enthalpies usually start from red P or else from white P, which lies higher) and orthorhombic S₈.", "No moments survive from a start with parallel spins.", "The band gap is direct, at Γ."]}, "run_times": {"relaxation_and_ground_state": ["The learned potential PET-MAD, first guess at the structure, which DFT may not use (4 atoms): 13 s on 4 vCPUs (AMD EPYC).", "r²SCAN single point, 2 runs (4 atoms): 6 s (108 k-points, spin-polarised) and 7 s (500 k-points) on 4 vCPUs (AMD EPYC).", "r²SCAN relaxation (4 atoms, 108 k-points, 5 steps): 6 s on 4 vCPUs (AMD EPYC).", "r²SCAN single point with band energies, 2 runs (4 atoms, 108 k-points): 5 s (bands at 3 k-points) and 6 s (bands at 68 k-points) on 4 vCPUs (AMD EPYC).", "Together these used 2.9 vCPU-minutes."]}}